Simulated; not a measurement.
{"formula": "Nb4VGa3", "space_group": "I4/mcm", "property": "orbital make-up of the electronic states", "method": {"name": "r²SCAN, with Löwdin's projections of the states", "program": "our DFT code", "known_error": "In our tests on 61 crystals, our DFT code and VASP agreed within 0.05 eV on a centre and 1 point on a share nine times in ten, but another choice of orbitals often changes a share by 10 to 60% of itself, and typically moves a centre by 0.1 eV, or by 0.3 for an early metal's d and 0.7 for a metal's p."}, "notes": ["Our DFT code projects the states on free atoms' orbitals, made orthogonal by Löwdin's method, and our own script averages over energy, so counts and shares are approximate.", "A shell's centre is the mean energy of the middle 80% of its filled states, over all its element's atoms, and its marks are the means around their 10% and 90% points. Its count includes its share of the bonds, so a formally empty shell has one too.", "Energies are from the Fermi level, and states are counted down to −17 eV. A shell may have gaps between its marks, so its centre is a mean and needn't be a level. Weight in a distant band can pull a mark far out, and the centre too.", "Densities of states are of both spins, and are converged to about 5%, except beside narrow peaks and in dips. Those at the Fermi level are averaged over about 0.1 eV, so beside a steep edge they take in its tail.", "The rest of the states lies in shells that aren't named, such as most elements' outer s, or in no orbital, as between the atoms. Most metals' empty p shells aren't projected on, so their neighbours' counts and shares take in part of that weight."], "caution": "The crystal's structure or ground state is in some doubt; see the notes after the results.", "structure": {"cell": {"a": 10.194, "c": 4.999}, "sites": [["Nb", "16k", 0.0792, 0.2223, 0], ["V", "4b", 0, 0.5, 0.25], ["Ga", "4a", 0, 0, 0.25], ["Ga", "8h", 0.1581, 0.6581, 0]], "relaxed_in": "r²SCAN", "starting_structure": "a calculated one from the Alexandria database"}, "values": {"filled_shells": {"Nb 4d": {"electrons_per_atom": 4.2, "centre_eV": -1.86, "lower_mark_eV": -5.0, "upper_mark_eV": -0.5}, "V 3d": {"electrons_per_atom": 3.8, "centre_eV": -1.46, "lower_mark_eV": -3.3, "upper_mark_eV": -0.4}, "Ga 4s": {"electrons_per_atom": 1.0, "centre_eV": -6.94, "lower_mark_eV": -8.7, "upper_mark_eV": -3.3}, "Ga 4p": {"electrons_per_atom": 2.4, "centre_eV": -2.61, "lower_mark_eV": -5.5, "upper_mark_eV": -0.9}}, "states_at_the_fermi_level_per_eV_per_atom": 0.55, "mean_states_per_eV_per_atom_in_ranges_from_the_fermi_level": {"−1.5 to 0 eV": 0.96, "−0.3 to 0 eV": 0.64, "0 to 0.3 eV": 0.47, "0 to 1.5 eV": 0.6}, "shares_at_the_fermi_level_percent": {"Nb 4d": 69, "V 3d": 18, "Ga 4p": 8, "Ga 4s": 1, "the rest": 4}, "states_at_the_fermi_level_per_eV_per_atom_of_its_element": {"Nb 4d": 0.75, "V 3d": 0.8, "Ga 4s": 0.012, "Ga 4p": 0.12}}, "ground_state": {"method": "r²SCAN", "program": "our DFT code", "energy_above_hull_meV_per_atom": 19, "magnetic_order": "antiferromagnetic"}, "notes_on_the_results": {"notes": ["Within 1.5 eV of the Fermi level the density of states, per eV and atom and averaged over about 0.1 eV, is highest (1.17) at −1.20 eV. It stays above half of that from −2.83 to −0.08 eV, which reaches beyond those 1.5 eV. Within 1.5 eV of the Fermi level it is lowest (0.43) at +0.15 eV.", "The remaining notes are on the crystal's structure and ground state.", "Only some starts reach its moments, and DFT often gives such a metal moments that the real one lacks, so this one's may not be real."]}, "run_times": {"this_property": ["Our DFT code, r²SCAN single point with density of states (32 atoms, 192 k-points, 980-point k-mesh for the density of states, spin-polarised): 4.3 min on 16 vCPUs (AMD EPYC)."]}}